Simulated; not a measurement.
{"formula": "CoPtGe", "space_group": "P2_1/m", "property": "relaxed structure and formation energy", "method": {"name": "r²SCAN", "program": "our DFT code", "known_error": "On magnetic metals in our tests, it missed measured formation enthalpies by 0.08 eV per atom and volumes by 2% on average. Its competing phases and elements may have used any of our builds. Put on one zero, their energies agreed within 0.13 meV per atom in nine of ten, but about one magnetic run in fifty ended in another state."}, "notes": ["A learned potential took the relaxation's first steps, and DFT finished it. No distortion of lower symmetry was looked for, except any that an order of spins or orbitals brings, so the crystal may be unstable against one.", "The values with spin–orbit coupling rest on a further run, with no atom moved and the spins started along c. All the others leave it out. In our tests on six compounds, our DFT code and VASP differed by 0.01 eV per atom on average in the coupling's effect on the formation energy.", "The hull is built from a list of measured and predicted phases of these elements, in the same method. Most of those were relaxed by a learned potential and then loosely by DFT, which in a few left the potential's cell as it was.", "In our tests the cohesive energies of 22 transition metals missed by 0.4 eV per atom on average, and a compound carries its elements' errors in proportion.", "The states at the Fermi level are averaged over about 0.1 eV.", "The formation energy is relative to ferromagnetic fcc Co (lower in r²SCAN than its usual form), fcc Pt and diamond Ge.", "Our list of phases has no other structure of this formula, so none was compared.", "r²SCAN puts the magnetic metals Cr, Fe and Co too low in energy beside many of their compounds, so one that has been made can seem unstable, most of all where that element is among its competing phases. In our tests, the formation energies of CoSb, Co₂P, Zr₂Co, HfCo₂, FeGe, FeSi and Cr₃Si lay about 0.1 to 0.2 eV per atom above measured ones, but those of Pt's alloys with Cr or Fe (CrPt₃, FePt, FePt₃ and Fe₃Pt) lay about as far below.", "r²SCAN can give a metal moments that are too large, or that the real one lacks, and can choose the wrong order."], "caution": "Some of these results are doubtful; see the notes after them.", "values": {"formation_energy_eV_per_atom": -0.197, "energy_above_hull_meV_per_atom": 117, "cohesive_energy_eV_per_atom": 4.96, "band_gap_eV": 0.0, "states_at_fermi_level_per_eV_per_atom": 0.46, "unenhanced_sommerfeld_coefficient_mJ_per_K2_per_mol_of_atoms": 1.09, "density_g_per_cm3": 13.09, "volume_Å3_per_atom": 13.81, "magnetic_order": "ferromagnetic", "kind_of_order_is_decided_in_this_method": false, "net_moment_μB_per_formula_unit": 1.43, "formation_energy_with_spin_orbit_eV_per_atom": -0.178, "band_gap_with_spin_orbit_eV": 0.0, "states_at_fermi_level_with_spin_orbit_per_eV_per_atom": 0.45, "dimensions_of_bonding": 3, "is_polar": false, "nearest_neighbours_Å": {"Co–Ge": 2.44, "Pt–Ge": 2.48}, "neighbours": {"Co": "4 Ge (2 at 2.44, 1 at 2.49 and 1 at 2.53 Å), 4 Co (2 at 2.54 and 2 at 2.78 Å) and 4 Pt (2 at 2.72, 1 at 2.76 and 1 at 2.80 Å) [cuboctahedron]", "Pt": "5 Ge (1 at 2.48, 2 at 2.56 and 2 at 2.81 Å), 4 Co (2 at 2.72, 1 at 2.76 and 1 at 2.80 Å) and 2 Pt at 2.85 Å", "Ge": "4 Co (2 at 2.44, 1 at 2.49 and 1 at 2.53 Å) and 5 Pt (1 at 2.48, 2 at 2.56 and 2 at 2.81 Å)"}, "shortest_distances_of_other_pairs_Å": {"Ge–Ge": 3.33}, "lowest_mixture_of_other_formulas": [{"formula": "PtGe", "space_group": "Pnma", "share_of_atoms": 0.667, "formation_energy_eV_per_atom": -0.471, "structure_is_from": "the Materials Project"}, {"formula": "Co", "share_of_atoms": 0.333}], "energy_above_that_mixture_meV_per_atom": 117}, "structure": {"cell": {"a": 3.852, "b": 3.649, "c": 5.986, "beta": 100}, "sites": [["Co", "2e", 0.2283, 0.25, 0.4994], ["Pt", "2e", 0.8129, 0.25, 0.8402], ["Ge", "2e", 0.6617, 0.25, 0.2272]], "relaxed_in": "r²SCAN", "before_relaxation": {"source": "a calculated one from the Alexandria database", "space_group": "P4/nmm", "origin_choice": 2, "cell": {"a": 3.684, "c": 6.142}, "sites": [["Co", "2a", 0.75, 0.25, 0], ["Pt", "2c", 0.25, 0.25, 0.3573], ["Ge", "2c", 0.25, 0.25, 0.7595]]}}, "notes_on_the_results": {"notes": ["The crystal's relaxation began in space group P4/nmm with 6 atoms in the primitive cell, and didn't keep that symmetry.", "The magnetic order is undecided, since the lowest states are too close to rank with confidence."]}, "run_times": {"relaxation_and_ground_state": ["The learned potential PET-OMat, first guess at the structure, which DFT may not use (6 atoms): 7 s on 4 vCPUs (AMD EPYC).", "Our DFT code, r²SCAN single point, 13 runs: from 4 s (6 atoms, 512 k-points, light settings) to 52 s (12 atoms, 256 k-points, spin-polarised, light settings) on 4 vCPUs, summing to 4.9 min.", "Our DFT code, r²SCAN single point, 20 runs (spin-polarised): from 7 s (12 atoms, 256 k-points, light settings) to 66 s (24 atoms, 256 k-points) on 16 vCPUs, summing to 9.3 min.", "Our DFT code, r²SCAN relaxation, 2 runs (6 atoms, 432 k-points): 12 s (spin-polarised, 5 steps) and 13 s (6 steps) on 4 vCPUs.", "Our DFT code, r²SCAN relaxation, 15 runs (spin-polarised): from 14 s (12 atoms, 256 k-points, 5 steps) to 2.1 min (24 atoms, 120 k-points, 9 steps) on 16 vCPUs, summing to 11 min.", "Our DFT code, r²SCAN single point (6 atoms, 512 k-points, spin-polarised, light settings): 93 s on 4 vCPUs (Intel Xeon).", "Our DFT code, r²SCAN single point with band energies (6 atoms, 1,040 k-points, bands at 723 k-points, spin-polarised): 30 s on 16 vCPUs (Intel Xeon).", "Our DFT code, r²SCAN single point with density of states (6 atoms, 224 k-points, 1,792-point k-mesh for the density of states, spin-polarised): 15 s on 16 vCPUs (Intel Xeon).", "Our DFT code, r²SCAN+SOC single point with density of states (6 atoms, 224 k-points, 1,792-point k-mesh for the density of states): 39 s on 16 vCPUs (Intel Xeon).", "Together these used 6.3 vCPU-hours."]}}